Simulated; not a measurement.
{"formula": "ZnMnGe2O6", "space_group": "C2/c", "property": "Bader charges", "method": {"name": "r²SCAN+U (U = 1.7 eV on Mn), with Bader's analysis of the density", "program": "our DFT code", "known_error": "In our tests on over 100 crystals, our DFT code's and VASP's mean charges of an element differed by 0.01 e in the median, and by about 0.3 e at most, in perchlorates, where our DFT code's match a calculation with all the electrons."}, "notes": ["Sites are numbered by element in the order of the structure's list, and are given only where an element's atoms differ by 0.05 e or more.", "A Bader charge is not an oxidation state: in a salt it's usually smaller, and in an alloy it also counts how the atoms share the space.", "Our own script averages the atoms' charges, and gives any maximum of the density on a bond between two like atoms of a non-metal or metalloid to those atoms.", "The remaining notes are on the crystal's structure and ground state.", "In our tests on oxides of divalent Mn or Ni, the gap in r²SCAN with a U was mostly too narrow, by up to 1.8 eV.", "r²SCAN+U can choose the wrong magnetic order, or give one to a crystal that really has none."], "values": {"mean_charges_e": {"Zn": 1.35, "Mn": 1.58, "Ge": 2.49, "O": -1.32}, "charges_of_unlike_sites_e": {"O1": -1.3, "O2": -1.35, "O3": -1.3}, "mean_basin_volumes_Å3": {"Zn": 10.9, "Mn": 10.1, "Ge": 7.8, "O": 14.4}}, "structure": {"cell": {"a": 10.026, "b": 9.486, "c": 5.496, "beta": 109.52}, "sites": [["Zn", "4e", 0, 0.2334, 0.25], ["Mn", "4e", 0, 0.8974, 0.25], ["Ge", "8f", 0.1943, 0.4143, 0.7291], ["O", "8f", 0.1166, 0.2552, 0.6026], ["O", "8f", 0.1202, 0.0834, 0.1521], ["O", "8f", 0.136, 0.4526, 0.992]], "relaxed_in": "r²SCAN+U (U = 1.7 eV on Mn)", "starting_structure": "a calculated one from the Materials Project"}, "ground_state": {"method": "r²SCAN+U", "program": "our DFT code", "energy_above_hull_meV_per_atom": 21, "magnetic_order": "antiferromagnetic"}, "run_times": {"this_property": ["Our DFT code, r²SCAN+U single point with Bader charges (40 atoms, 84 k-points, spin-polarised): 92 s on 16 vCPUs (AMD EPYC)."]}}